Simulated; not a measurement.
{"material": "amorphous SiO₂/largely crystalline HfO₂ with an oxide layer of 50% Dy and 50% Gd", "family": "dipole layers between amorphous silica and largely crystalline hafnia", "design": {"dopant": "Dy", "codopant": "Gd", "share": 50}, "added_cations_1e14_per_cm2": {"Dy": 3.63, "Gd": 3.63}, "method": "Learned potentials made this structure. NEP89 quenched the two films, and PET-MAD relaxed them, and then, with every mass set to 25 u, melted the middle of the stack at 5000 K, held it at 3200 K for 4.5 ps, cooled it to 1400 K in 9 ps and then to 100 K, and relaxed it. r²SCAN in VASP at 420 eV (PAW, Γ point, dipole correction) then relaxed it for up to 12 steps, towards 0.12 eV/Å. Atoms tagged 0 stayed where the potentials put them, and those tagged 2 moved as one body. A threshold shift is the vacuum step of a blank, which is the same stack with a layer of HfO₂, less this stack's. The learned potential is poor for open 4f shells, so it melted Y in place of Dy, and only the DFT relaxation tells the two apart. There Dy is trivalent, with its 4f electrons held in the core, so their levels are left out of the gap. The learned potential is poor for open 4f shells, so it melted Y in place of Gd, and only the DFT relaxation tells the two apart. There Gd is trivalent, with its 4f electrons held in the core, so their levels are left out of the gap. Our DFT code has no PAW file of Eu, Gd or Yb with 4f in the core, so VASP calculated these cells. The undoped ones are our DFT code's.", "check_against_measurements": "This method missed its check: for six elements, differences between mean shifts were 0.32 V off, where 0.25 was allowed and predicting no change gives 0.44. That supports a large change's direction, and not its size. The other quantities are unchecked. Measured with Dy alone, in other stacks: about −0.25 V from a 1 nm cap, of which an unknown share reached the interface (Van Elshocht et al., Journal of Vacuum Science and Technology B 27, 209, 2009). Measured with Gd alone, in other stacks: about −0.35 V from a cap of unknown dose, though +0.11 V without the gate's silicon overlayer (Caraveo-Frescas et al., Applied Physics Letters, 2012).", "limits": "There is no silicon channel, gate metal or fixed charge, and the layer was put at the interface by hand. The potentials have no explicit long-range electrostatics. PET-MAD's energies favour large dipoles more than r²SCAN's do, so it probably exaggerates differences between layers. The slab's free faces can set its gap. The melt's height is fixed by an assumed volume for each oxide, which the added thickness mostly repeats.", "note": "This is one small glass. Its step scatters from glass to glass by 0.6 to 1.2 V, depending on the layer, so only the mean of many is a prediction. A state's shares are of its weight inside VASP's PAW spheres, and another division would give other shares.", "caution": "Some of these results are doubtful; see the notes after them.", "zero_of_the_shifts": "The blank only adds HfO₂ to HfO₂, which should shift nothing, yet its vacuum step lies 0.26 ± 0.05 V from that of the stack with no layer, for an unknown cause. So the zero of these shifts is unsure by about that much, and those from the blank were mostly more negative than the measured ones.", "threshold_shift_of_all_cells_V": {"mean": -0.397, "standard_error": 0.07, "cells": 128, "mean_from_the_stack_with_no_layer": -0.133}, "r2SCAN": {"vacuum_step_hafnia_less_silica_eV": -0.703, "slab_gap_eV": 4.213, "highest_filled_state_shares": {"O": 0.85, "Si": 0.0, "Hf": 0.04, "Dy": 0.05, "Gd": 0.06}, "lowest_empty_state_shares": {"O": 0.17, "Si": 0.0, "Hf": 0.78, "Dy": 0.03, "Gd": 0.01}, "threshold_shift_V": -1.151, "largest_force_left_eV_per_angstrom": 0.165, "dopants": {"Dy": {"effective_coordination_number": 5.41, "oxygen_bond_angstrom": 2.251, "share_of_its_oxygens_on_Si": 0.2, "share_of_its_oxygens_on_Hf": 0.75}, "Gd": {"effective_coordination_number": 4.69, "oxygen_bond_angstrom": 2.254, "share_of_its_oxygens_on_Si": 0.44, "share_of_its_oxygens_on_Hf": 0.44}}, "Si_O_Si_bridges": 43, "oxygens_on_one_Si": 9, "O_O_bonds": 0}, "structure_from_the_learned_potentials": {"cell_angstrom": [10.5, 10.5, 29.0], "elements": "O O O O O O O O O O Si O O Si O Si O Si Si Si O O Si O Si Si O O O O O O O O O Si Si Si Si O O O O Si Si Si Si O O O O O O Si O Si Si Si O Si Si O O O Si O O O O O O O Hf O O Hf O O O Hf Hf O Hf O Hf Hf Hf Hf O Hf O O Hf O O O Hf Hf Hf O O O O O O O O O O O O Hf Hf O Hf Hf O O O Hf O O Hf O O O O O Hf O O O O O O Hf O O Hf O O O O Hf O Dy O Dy Gd O O Dy Gd Dy O O O Gd O Gd O O O O", "tags": "00000010100110011001011100111000000101111111001101010010101110101011111111121122221111221121212211222221111222121122121111112121212212212211222211111111111111111111", "positions_angstrom": [[5.554, 1.892, 6.052], [6.562, 4.452, 5.544], [10.26, 9.547, 7.49], [0.335, 1.472, 8.608], [4.855, 10.169, 7.417], [3.696, 0.195, 5.076], [0.452, 7.27, 9.883], [0.95, 10.071, 5.163], [9.637, 0.34, 12.4], [6.982, 8.707, 7.518], [5.445, 3.518, 6.346], [7.639, 4.158, 13.795], [3.263, 1.608, 12.404], [2.313, 3.588, 5.98], [0.058, 5.784, 7.755], [3.527, 7.064, 9.341], [2.829, 5.316, 12.963], [0.138, 5.9, 6.141], [1.889, 1.726, 8.212], [6.161, 9.2, 11.302], [4.656, 7.613, 8.322], [2.438, 6.081, 8.647], [8.743, 5.347, 13.39], [7.863, 3.537, 9.33], [2.177, 0.62, 5.536], [10.296, 10.442, 8.818], [5.416, 5.364, 12.492], [1.262, 3.025, 11.843], [4.96, 3.476, 14.203], [8.821, 9.131, 5.459], [3.919, 3.954, 5.888], [5.776, 3.847, 7.936], [0.394, 7.495, 5.791], [2.238, 0.575, 7.144], [6.264, 9.827, 5.276], [6.014, 4.657, 14.043], [7.304, 8.705, 5.904], [2.692, 2.437, 11.175], [0.873, 5.934, 9.1], [9.216, 3.022, 11.415], [8.912, 10.48, 9.615], [6.583, 5.744, 9.979], [2.853, 8.401, 9.91], [3.835, 5.123, 11.784], [7.601, 5.665, 5.986], [6.919, 4.729, 8.74], [8.584, 0.086, 11.21], [5.241, 10.093, 12.248], [7.612, 5.646, 7.609], [4.015, 6.22, 10.622], [9.173, 5.46, 5.54], [7.433, 1.253, 11.089], [2.057, 3.175, 7.528], [10.387, 9.056, 5.947], [0.813, 9.861, 9.926], [5.102, 0.3, 5.932], [6.484, 6.227, 11.518], [5.566, 8.991, 8.282], [0.5, 4.656, 10.024], [1.35, 8.477, 10.529], [7.706, 2.849, 10.793], [7.103, 7.134, 5.449], [5.793, 7.676, 11.689], [1.957, 2.213, 5.114], [0.024, 3.988, 11.402], [1.336, 4.87, 5.63], [5.829, 9.509, 9.763], [7.872, 6.253, 12.326], [3.684, 3.73, 10.984], [1.343, 8.363, 12.092], [2.627, 1.769, 9.682], [6.449, 3.397, 11.557], [2.354, 0.332, 15.928], [4.71, 1.462, 20.295], [1.077, 6.903, 20.251], [1.319, 7.184, 22.392], [10.336, 6.444, 17.886], [4.789, 4.619, 19.194], [8.319, 5.818, 23.868], [10.069, 4.519, 23.496], [4.821, 1.935, 22.395], [4.821, 5.815, 23.864], [10.136, 5.449, 19.646], [8.454, 1.799, 20.163], [9.674, 10.1, 16.649], [1.18, 7.994, 18.421], [6.567, 9.768, 23.494], [6.572, 4.522, 23.495], [8.199, 4.4, 19.295], [6.524, 0.704, 19.822], [6.568, 8.295, 22.102], [5.875, 9.529, 19.116], [1.318, 1.933, 22.396], [7.71, 9.413, 17.132], [1.318, 8.624, 23.917], [8.317, 0.566, 23.871], [7.636, 8.476, 18.948], [10.099, 0.04, 19.91], [10.067, 9.769, 23.495], [3.07, 3.045, 22.11], [10.069, 3.045, 22.108], [8.316, 8.625, 23.914], [4.822, 3.375, 23.921], [2.267, 9.297, 14.555], [1.462, 9.508, 19.84], [8.2, 9.876, 20.279], [6.869, 6.78, 18.017], [4.816, 0.566, 23.866], [10.069, 8.295, 22.105], [3.069, 8.296, 22.104], [1.766, 5.152, 15.896], [8.318, 7.183, 22.389], [3.247, 5.77, 19.717], [0.279, 0.542, 15.08], [4.818, 7.184, 22.39], [3.07, 4.519, 23.497], [2.92, 0.817, 17.944], [1.32, 5.814, 23.865], [4.902, 6.9, 20.333], [6.472, 5.619, 19.629], [2.892, 7.054, 18.287], [10.086, 3.798, 17.63], [10.412, 5.102, 16.116], [7.033, 1.217, 14.158], [8.32, 3.376, 23.921], [10.199, 1.193, 18.266], [10.066, 5.766, 21.909], [7.75, 9.253, 11.591], [8.319, 1.932, 22.396], [2.127, 2.325, 16.012], [1.318, 3.373, 23.924], [3.061, 0.517, 21.91], [6.69, 1.76, 18.1], [3.069, 5.768, 21.91], [10.065, 0.517, 21.911], [2.988, 0.363, 19.834], [4.818, 8.623, 23.918], [6.566, 0.517, 21.91], [8.542, 2.538, 18.256], [4.251, 0.395, 15.185], [1.316, 0.565, 23.869], [6.571, 5.767, 21.907], [6.572, 3.046, 22.107], [3.067, 9.77, 23.495], [8.57, 1.424, 16.35], [7.39, 7.483, 15.797], [1.487, 4.492, 19.462], [6.344, 0.412, 16.042], [5.489, 1.778, 12.77], [10.378, 3.636, 14.727], [1.18, 9.452, 17.0], [0.279, 9.282, 13.685], [9.109, 1.889, 14.228], [1.532, 2.719, 18.105], [9.724, 8.986, 18.552], [10.11, 5.076, 12.532], [8.323, 6.922, 20.229], [2.197, 3.704, 14.348], [5.988, 8.862, 15.099], [4.261, 9.029, 13.91], [1.46, 1.614, 20.209], [9.1, 6.107, 14.777], [9.315, 8.741, 15.23], [6.09, 5.897, 15.004]]}, "structure_after_r2SCAN": {"cell_angstrom": [10.5, 10.5, 29.0], "elements": "O O O O O O O O O O Si O O Si O Si O Si Si Si O O Si O Si Si O O O O O O O O O Si Si Si Si O O O O Si Si Si Si O O O O O O Si O Si Si Si O Si Si O O O Si O O O O O O O Hf O O Hf O O O Hf Hf O Hf O Hf Hf Hf Hf O Hf O O Hf O O O Hf Hf Hf O O O O O O O O O O O O Hf Hf O Hf Hf O O O Hf O O Hf O O O O O Hf O O O O O O Hf O O Hf O O O O Hf O Dy O Dy Gd O O Dy Gd Dy O O O Gd O Gd O O O O", "tags": "00000010100110011001011100111000000101111111001101010010101110101011111111121122221111221121212211222221111222121122121111112121212212212211222211111111111111111111", "positions_angstrom": [[5.554, 1.892, 6.052], [6.562, 4.452, 5.544], [10.26, 9.547, 7.49], [0.335, 1.472, 8.608], [4.855, 10.169, 7.417], [3.696, 0.195, 5.076], [0.443, 7.292, 9.838], [0.95, 10.071, 5.163], [9.638, 0.326, 12.413], [6.982, 8.707, 7.518], [5.445, 3.518, 6.346], [7.614, 4.191, 13.841], [3.198, 1.433, 12.412], [2.313, 3.588, 5.98], [0.058, 5.784, 7.755], [3.556, 7.011, 9.342], [2.821, 5.402, 12.878], [0.138, 5.9, 6.141], [1.889, 1.726, 8.212], [6.159, 9.187, 11.296], [4.656, 7.613, 8.322], [2.433, 6.096, 8.614], [8.739, 5.353, 13.419], [7.869, 3.524, 9.305], [2.177, 0.62, 5.536], [10.296, 10.442, 8.818], [5.433, 5.368, 12.492], [1.296, 3.04, 11.873], [4.911, 3.546, 14.213], [8.821, 9.131, 5.459], [3.919, 3.954, 5.888], [5.776, 3.847, 7.936], [0.394, 7.495, 5.791], [2.238, 0.575, 7.144], [6.264, 9.827, 5.276], [5.994, 4.709, 14.06], [7.304, 8.705, 5.904], [2.686, 2.352, 11.225], [0.878, 5.945, 9.092], [9.269, 2.999, 11.365], [8.938, 10.447, 9.64], [6.651, 5.747, 9.985], [2.904, 8.297, 10.041], [3.88, 5.078, 11.775], [7.601, 5.665, 5.986], [6.919, 4.729, 8.74], [8.588, 0.07, 11.226], [5.283, 10.084, 12.273], [7.612, 5.646, 7.609], [4.104, 6.035, 10.502], [9.173, 5.46, 5.54], [7.456, 1.253, 11.09], [2.057, 3.175, 7.528], [10.387, 9.056, 5.947], [0.901, 9.857, 9.846], [5.102, 0.3, 5.932], [6.507, 6.222, 11.517], [5.566, 8.991, 8.282], [0.539, 4.682, 10.049], [1.354, 8.47, 10.517], [7.746, 2.844, 10.777], [7.103, 7.134, 5.449], [5.776, 7.657, 11.648], [1.957, 2.213, 5.114], [0.054, 3.988, 11.411], [1.336, 4.87, 5.63], [5.832, 9.521, 9.759], [7.876, 6.273, 12.362], [3.788, 3.581, 11.168], [1.234, 8.376, 12.071], [2.621, 1.795, 9.685], [6.528, 3.436, 11.567], [2.399, 0.338, 15.922], [4.778, 1.361, 20.264], [1.13, 6.844, 20.21], [1.391, 7.07, 22.348], [10.37, 6.415, 17.873], [4.843, 4.574, 19.143], [8.39, 5.704, 23.824], [10.141, 4.405, 23.453], [4.893, 1.82, 22.351], [4.893, 5.701, 23.82], [10.193, 5.403, 19.621], [8.521, 1.722, 20.141], [9.727, 10.084, 16.658], [1.23, 7.948, 18.393], [6.639, 9.653, 23.45], [6.643, 4.408, 23.451], [8.224, 4.33, 19.274], [6.586, 0.614, 19.795], [6.639, 8.181, 22.058], [5.95, 9.44, 19.095], [1.39, 1.819, 22.352], [7.783, 9.399, 17.151], [1.389, 8.51, 23.873], [8.388, 0.452, 23.827], [7.717, 8.41, 18.938], [10.164, -0.03, 19.884], [10.138, 9.655, 23.451], [3.142, 2.93, 22.066], [10.141, 2.931, 22.065], [8.388, 8.51, 23.87], [4.894, 3.261, 23.877], [2.297, 9.312, 14.55], [1.527, 9.456, 19.79], [8.268, 9.811, 20.247], [6.953, 6.728, 17.996], [4.887, 0.451, 23.823], [10.141, 8.18, 22.061], [3.14, 8.182, 22.061], [1.754, 5.265, 15.837], [8.39, 7.069, 22.346], [3.311, 5.724, 19.666], [0.322, 0.554, 15.113], [4.89, 7.069, 22.346], [3.142, 4.405, 23.453], [2.941, 0.765, 17.922], [1.391, 5.7, 23.821], [4.968, 6.819, 20.298], [6.523, 5.549, 19.595], [2.94, 7.018, 18.25], [10.124, 3.779, 17.642], [10.418, 5.111, 16.139], [7.016, 1.258, 14.171], [8.391, 3.262, 23.877], [10.244, 1.148, 18.25], [10.138, 5.652, 21.865], [7.751, 9.231, 11.575], [8.391, 1.818, 22.353], [2.186, 2.34, 16.017], [1.39, 3.258, 23.88], [3.133, 0.403, 21.866], [6.754, 1.704, 18.103], [3.141, 5.654, 21.866], [10.136, 0.402, 21.868], [3.042, 0.312, 19.805], [4.89, 8.509, 23.874], [6.638, 0.403, 21.866], [8.581, 2.49, 18.261], [4.291, 0.362, 15.212], [1.388, 0.45, 23.825], [6.642, 5.653, 21.863], [6.643, 2.932, 22.064], [3.139, 9.656, 23.451], [8.608, 1.391, 16.348], [7.442, 7.51, 15.811], [1.558, 4.456, 19.414], [6.386, 0.412, 16.054], [5.46, 1.81, 12.765], [10.378, 3.66, 14.759], [1.229, 9.411, 16.975], [0.318, 9.3, 13.711], [9.135, 1.886, 14.23], [1.548, 2.658, 18.109], [9.79, 8.933, 18.535], [10.086, 5.047, 12.546], [8.4, 6.839, 20.201], [2.234, 3.776, 14.359], [6.096, 8.914, 15.094], [4.313, 8.964, 13.932], [1.521, 1.544, 20.188], [9.112, 6.102, 14.807], [9.358, 8.744, 15.232], [6.074, 5.985, 14.971]]}, "notes_on_the_results": {"known_limit": "Where our DFT code holds a lanthanide's 4f shell in the core, it uses pslibrary's PAW files with an added f projector. That projector was set by agreement with VASP, so a repeat in VASP isn't wholly independent. "}, "run_times": ["melt and quench of 2 cells with the learned potential PET-MAD, 64 runs (164 atoms): 2,118 to 5,476 s each on 4 vCPUs (AMD EPYC, Intel Xeon).", "r²SCAN relaxation in VASP, 128 runs (164 atoms): 1,031 to 5,583 s each on 16 vCPUs (AMD EPYC, Intel Xeon).", "HSE06 single point in VASP, 4 runs (164 atoms): 1,487 to 2,239 s each on 16 vCPUs (AMD EPYC)."]}